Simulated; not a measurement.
{"formula": "HfSiO4", "space_group": "I4_1/a", "property": "relaxed structure and formation energy", "method": {"name": "r²SCAN", "program": "dft", "known_error": "On oxides and halides in our tests, it missed measured formation enthalpies by 0.07 eV per atom and volumes by 1% on average. Its competing phases and elements may have used any of our builds. Put on one zero, their energies agreed within 0.13 meV per atom in nine of ten, but about one magnetic run in fifty ended in another state."}, "notes": ["A learned potential took the relaxation's first steps, and DFT finished it. No distortion of lower symmetry was looked for, except any that an order of spins or orbitals brings, so the crystal may be unstable against one.", "The values with spin–orbit coupling rest on a further run, with no atom moved. All the others leave it out.", "The hull is built from a list of measured and predicted phases of these elements, in the same method. Most of those were relaxed by a learned potential and then loosely by DFT, which in a few left the potential's cell as it was.", "In our tests the cohesive energies of 22 transition metals missed by 0.4 eV per atom on average, and a compound carries its elements' errors in proportion.", "The formation energy is relative to hcp Hf, diamond Si and O₂ molecules.", "The gap in r²SCAN is typically 20 to 30% too narrow, by our tests."], "structure": {"origin_choice": 2, "cell": {"a": 4.72, "c": 10.461}, "sites": [["Hf", "4a", 0, 0.25, 0.125], ["Si", "4b", 0, 0.25, 0.625], ["O", "16f", 0.1577, 0.0103, 0.2975]], "relaxed_in": "r²SCAN", "before_relaxation": {"source": "a calculated one from the Alexandria database", "space_group": "I4_1/a", "origin_choice": 2, "cell": {"a": 4.747, "c": 10.522}, "sites": [["Hf", "4a", 0, 0.25, 0.125], ["Si", "4b", 0, 0.25, 0.625], ["O", "16f", 0.1595, 0.0111, 0.2973]]}}, "values": {"formation_energy_eV_per_atom": -3.38, "energy_above_hull_meV_per_atom": 71, "cohesive_energy_eV_per_atom": 7.11, "band_gap_eV": 5.47, "gap_is_direct": false, "least_direct_gap_eV": 5.58, "density_g_per_cm3": 7.71, "volume_Å3_per_atom": 9.71, "magnetic_order": "none", "formation_energy_with_spin_orbit_eV_per_atom": -3.377, "band_gap_with_spin_orbit_eV": 5.45, "least_direct_gap_with_spin_orbit_eV": 5.57, "dimensions_of_bonding": 3, "is_polar": false, "nearest_neighbours_Å": {"Si–O": 1.65, "Hf–O": 2.13}, "neighbours": {"Hf": "8 O (4 at 2.13 and 4 at 2.26 Å) [HfO₈ triangular dodecahedron]", "Si": "4 O at 1.65 Å [SiO₄ tetrahedron, angles 104 to 121°]", "O": "1 Si at 1.65 Å and 2 Hf at 2.13 and 2.26 Å"}, "shortest_distances_of_other_pairs_Å": {"Hf–Si": 3.34, "Hf–Hf": 3.52, "Si–Si": 3.52}, "lowest_mixture_of_other_formulas": [{"formula": "HfO2", "space_group": "P2_1/c", "share_of_atoms": 0.5, "formation_energy_eV_per_atom": -3.802, "structure_is_from": "the Materials Project"}, {"formula": "SiO2", "space_group": "P3_221", "share_of_atoms": 0.5, "formation_energy_eV_per_atom": -3.021, "structure_is_from": "the Materials Project"}], "energy_above_that_mixture_meV_per_atom": 31}, "measured": ["Measured on HfSiO4 (amorphous): band gap 6.0 eV.", "Measured: density 7.76 g/cm³ (scheelite type).", "Measured on HfSiO4 (hafnon (zircon structure), I41/amd): formation enthalpy -2050.6 kJ/mol, or -3.5422 eV/atom (298 K, drop solution calorimetry).", "Measured on HfSiO4 (I41/amd): formation enthalpy -2050 kJ/mol, or -3.542 eV/atom (powder, 298 K, drop solution calorimetry).", "Measured on HfSiO4 (I41/amd): formation enthalpy -2050 kJ/mol (powder, 298 K, drop solution calorimetry).", "Measured on HfSiO4 (I41/amd): volume 10.73 Å³/atom (diffraction)."], "notes_on_the_results": {"notes": ["Through its 8 O, Hf shares edges with 4 Hf, and corners with 8 Si. Through its 4 O, Si shares corners with 8 Hf.", "The crystal lies 71 meV per atom above another structure of this formula, a measured one (COD 9000852) in space group I4_1/amd. That structure has a formation energy of −3.451 eV per atom and 10.8 Å³ per atom, and is listed with 12 atoms in its primitive cell. On its own mesh of k-points, that structure's gap is 6.0 eV in r²SCAN.", "The relaxed crystal is itself among the listed phases, one built by analogy with a form of HfGeO₄.", "No moments survive from a start with parallel spins.", "The band gap is indirect, from Γ to a point near k = (0.33, 0.45, 0.7). The least direct gap lies at Γ. Here k is in the reciprocal axes of the conventional cell."]}, "run_times": {"relaxation_and_ground_state": ["The learned potential PET-MAD, first guess at the structure, which DFT may not use (12 atoms): 14 s on 4 vCPUs (AMD EPYC).", "r²SCAN single point, 3 runs (12 atoms): from 5 s (75 k-points) to 11 s (432 k-points) on 4 vCPUs (AMD EPYC), summing to 23 s.", "r²SCAN relaxation (12 atoms, 75 k-points, 5 steps): 6 s on 4 vCPUs (AMD EPYC).", "r²SCAN single point with band energies, 3 runs (12 atoms, 75 k-points): from 7 s (bands at 33 k-points) to 14 s (bands at 30 k-points) on 4 vCPUs, summing to 29 s.", "r²SCAN+SOC single point with band energies (12 atoms, 75 k-points, bands at 11 k-points): 7 s on 16 vCPUs (AMD EPYC).", "Together these used 6.7 vCPU-minutes."]}}